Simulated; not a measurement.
{"formula": "Mg5Rh2Zn5", "space_group": "C2/m", "property": "orbital make-up of the electronic states", "method": {"name": "r²SCAN, with Löwdin's projections of the states", "program": "our DFT code", "known_error": "In our tests on 61 crystals, our DFT code and VASP agreed within 0.05 eV on a centre and 1 point on a share nine times in ten, but another choice of orbitals often changes a share by 10 to 60% of itself, and typically moves a centre by 0.1 eV, or by 0.3 for an early metal's d and 0.7 for a metal's p."}, "notes": ["Our DFT code projects the states on free atoms' orbitals, made orthogonal by Löwdin's method, and our own script averages over energy, so counts and shares are approximate.", "A shell's centre is the mean energy of the middle 80% of its filled states, over all its element's atoms, and its marks are the means around their 10% and 90% points. Its count includes its share of the bonds, so a formally empty shell has one too.", "In our tests against measurement (in arXiv:1505.05245 and arXiv:2007.11150), r²SCAN put the d states of Zn and Cd 1.6 to 3.2 eV too high.", "Energies are from the Fermi level, and states are counted down to −12 eV, or −17 for Zn 3d. A shell may have gaps between its marks, so its centre is a mean and needn't be a level. Weight in a distant band can pull a mark far out, and the centre too.", "Densities of states are of both spins, and are converged to about 5%, except beside narrow peaks and in dips. Those at the Fermi level are averaged over about 0.1 eV, so beside a steep edge they take in its tail."], "caution": "Some of these results are doubtful; see the notes after them.", "structure": {"cell": {"a": 7.59, "b": 4.434, "c": 12.208, "beta": 103.31}, "sites": [["Mg", "2a", 0, 0, 0], ["Mg", "4i", 0.1918, 0, 0.5952], ["Mg", "4i", 0.2696, 0, 0.8311], ["Rh", "4i", 0.4403, 0, 0.2892], ["Zn", "2d", 0, 0.5, 0.5], ["Zn", "4i", 0.1063, 0, 0.2934], ["Zn", "4i", 0.3608, 0, 0.0694]], "relaxed_in": "r²SCAN", "starting_structure": "a calculated one from the Alexandria database"}, "values": {"filled_shells": {"Rh 4d": {"electrons_per_atom": 8.9, "centre_eV": -2.3, "lower_mark_eV": -4.0, "upper_mark_eV": -1.1}, "Zn 3d": {"electrons_per_atom": 10.0, "centre_eV": -7.39, "lower_mark_eV": -7.7, "upper_mark_eV": -7.1}}, "states_at_the_fermi_level_per_eV_per_atom": 0.4, "mean_states_per_eV_per_atom_in_ranges_from_the_fermi_level": {"−1.5 to 0 eV": 0.43, "−0.3 to 0 eV": 0.41, "0 to 0.3 eV": 0.37, "0 to 1.5 eV": 0.29}, "shares_at_the_fermi_level_percent": {"Rh 4d": 22, "Zn 3d": 1, "the rest": 77}, "states_at_the_fermi_level_per_eV_per_atom_of_its_element": {"Rh 4d": 0.52, "Zn 3d": 0.007}}, "ground_state": {"method": "r²SCAN", "program": "our DFT code", "energy_above_hull_meV_per_atom": 111, "magnetic_order": "none"}, "notes_on_the_results": {"notes": ["Within 1.5 eV of the Fermi level the density of states, per eV and atom and averaged over about 0.1 eV, is highest (0.71) at the lower end of that range. Within 1.5 eV of the Fermi level it is lowest (0.24) at +1.35 eV.", "The rest of the states lies in shells that aren't named, such as most elements' outer s, or in no orbital, as between the atoms. At the Fermi level it is so large that the named shells are a poor description. Most metals' empty p shells aren't projected on, so their neighbours' counts and shares take in part of that weight."]}, "run_times": {"this_property": ["Our DFT code, r²SCAN single point with density of states (12 atoms, 10×10×10 k-mesh, 18×18×18 k-mesh for the density of states): 1.7 min on 16 vCPUs (AMD EPYC)."]}}